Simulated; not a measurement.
{"formula": "Cs3Ce2AgS6", "space_group": "C2/m", "property": "band gap", "method": {"name": "HSE06, without phonons or spin–orbit coupling, but for the values that name the coupling", "program": "dft", "known_error": "In our three tests on gaps that end in an empty f level, HSE06 without spin–orbit coupling lay 0 to 1.1 eV above the measured optical gap."}, "notes": ["HSE06's band edges were sought on its k-mesh, at points where the ground state's bands lie at or near their edges, and where its own levels pointed to a narrower gap. So a place that symmetry doesn't fix is usually taken from those bands, and is only rough.", "Coordinates of k are in the reciprocal axes of the conventional cell.", "The remaining notes are on the crystal's structure and ground state.", "r²SCAN leaves the 4f electron of trivalent Ce at the Fermi level, which can make an insulator a metal. A partly filled 4f shell has several states in r²SCAN, and a calculation can end in one that is up to 0.1 eV per atom above the lowest."], "caution": "The crystal's structure or ground state is in some doubt; see the notes after the results.", "values": {"band_gap_eV": 1.82, "gap_type": "indirect, but nearly direct", "valence_top_at": "near k = (0.17, 0.02, −0.31)", "conduction_bottom_at": "Γ", "least_direct_gap_eV": 1.83, "least_direct_gap_at": "near k = (0.17, 0.02, −0.31)", "band_gap_with_spin_orbit_eV": 1.73}, "structure": {"cell": {"a": 7.063, "b": 12.393, "c": 8.306, "beta": 106.07}, "sites": [["Cs", "2a", 0, 0, 0], ["Cs", "4g", 0, 0.344, 0], ["Ag", "2d", 0, 0.5, 0.5], ["Ce", "4h", 0, 0.1668, 0.5], ["S", "4i", 0.2154, 0, 0.6779], ["S", "8j", 0.2391, 0.322, 0.6887]], "relaxed_in": "r²SCAN+rVV10", "starting_structure": "a calculated one from the Alexandria database"}, "ground_state": {"method": "r²SCAN+rVV10", "program": "dft", "energy_above_hull_meV_per_atom": 61, "band_gap_eV": 0.92, "magnetic_order": "none"}, "notes_on_the_results": {"notes": ["At their nearest, the two edges' k-points lie 0.25 Å⁻¹ apart.", "The gap with spin–orbit coupling is HSE06's, less the 0.09 eV that the coupling takes from the gap in r²SCAN on this structure.", "The remaining notes are on the crystal's structure and ground state.", "Its Ce comes out tetravalent, with no moment, which is doubtful in a compound without N, O, F or Cl: in our tests Ce was trivalent in all 30 such compounds that had a gap and a measured structure, though most of their formulas ask for that. So the real crystal, if it exists, may have moments on Ce, and then a narrower gap or none, whatever the method's usual error."]}, "run_times": {"this_property": ["HSE06 single point with band energies (12 atoms, 48 k-points, bands at 6 k-points): 3.2 min on 16 vCPUs (Intel Xeon).", "r²SCAN single point, 2 runs (12 atoms): 13 s (30 k-points) and 32 s (108 k-points) on 4 vCPUs (Intel Xeon).", "r²SCAN single point with band energies, 3 runs (12 atoms, 80 k-points): from 8 s (bands at 54 k-points) to 24 s (bands at 130 k-points) on 16 vCPUs, summing to 49 s.", "r²SCAN single point with band energies (12 atoms, 80 k-points, bands at 15 k-points): 29 s on 4 vCPUs (Intel Xeon).", "r²SCAN+SOC single point with band energies (12 atoms, 48 k-points, with a search for the band edges over many further k-points): 31 s on 16 vCPUs (Intel Xeon).", "Together these used 77 vCPU-minutes.", "Of these, the runs added for a study of the band edges with spin–orbit coupling (methods run: r²SCAN, r²SCAN+SOC) used 26 vCPU-minutes.", "A calculation may also rest on runs that weren't added for it."]}}